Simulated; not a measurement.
{"formula": "NaPrTiO4", "space_group": "P4/nmm", "property": "electric field gradients and quadrupole couplings", "method": {"name": "r²SCAN", "program": "our DFT code", "known_error": "In our tests on 74 crystals, 83 quadrupole couplings of various elements lay typically 10% from the measured ones, and within 25% four times in five, though small ones can be far off."}, "notes": ["The gradients are for atoms at rest. Vzz is the tensor's principal value of largest size. A coupling is the size of eQVzz/h, for the isotope's tabulated quadrupole moment Q (Stone, IAEA, INDC(NDS)-0833, 2021). A site's number counts its element's sites in the structure's order.", "Any hyperfine field from the 4f moments of Pr is left out.", "The remaining notes are on the crystal's structure and ground state.", "Pr is calculated as trivalent, with its 4f electrons held in the core, so their moment and levels are left out. Its PAW file is pslibrary's, regenerated with an added f projector that was set by agreement with VASP.", "Pr's filled 4f level can really lie above the anions' bands, and narrow the gap greatly.", "The gap in r²SCAN is usually too narrow, unless a real 4f level lies inside it."], "caution": "Some of these results are doubtful; see the notes after them.", "structure": {"origin_choice": 2, "cell": {"a": 3.734, "c": 13.087}, "sites": [["Na", "2c", 0.25, 0.25, 0.0826], ["Pr", "2c", 0.25, 0.25, 0.3903], ["Ti", "2c", 0.25, 0.25, 0.7749], ["O", "2c", 0.25, 0.25, 0.5715], ["O", "2c", 0.25, 0.25, 0.9081], ["O", "4f", 0.75, 0.25, 0.262]], "relaxed_in": "r²SCAN", "starting_structure": "a calculated one from the Materials Project"}, "values": {"sites": {"Na": {"Vzz_1e21_V_per_m2": -0.46, "asymmetry": 0.0, "Vzz_axis": "along c (towards a neighbouring O)", "isotope": "23Na", "quadrupole_coupling_size_MHz": 1.15, "highest_NQR_line_MHz": 0.577}, "Pr": {"Vzz_1e21_V_per_m2": null}, "Ti": {"Vzz_1e21_V_per_m2": 2.44, "asymmetry": 0.0, "isotope": "49Ti", "quadrupole_coupling_size_MHz": 14.6, "highest_NQR_line_MHz": 3.13}, "O1": {"Vzz_1e21_V_per_m2": -2.26, "asymmetry": 0.0, "isotope": "17O", "quadrupole_coupling_size_MHz": 1.4, "highest_NQR_line_MHz": 0.419}, "O2": {"Vzz_1e21_V_per_m2": -1.64, "asymmetry": 0.0, "isotope": "17O", "quadrupole_coupling_size_MHz": 1.02, "highest_NQR_line_MHz": 0.305}, "O3": {"Vzz_1e21_V_per_m2": 1.81, "asymmetry": 0.89, "isotope": "17O", "quadrupole_coupling_size_MHz": 1.12, "highest_NQR_line_MHz": 0.303}}}, "ground_state": {"method": "r²SCAN", "program": "our DFT code", "energy_above_hull_meV_per_atom": 0, "magnetic_order_without_4f_moments": "none"}, "notes_on_the_results": {"notes": ["In 10²¹ V/m², Vzz comes out as −14.1 (asymmetry 0.00) at Pr. That isn't given as a value, since the 4f electrons are frozen as a round shell, which leaves out their own gradient.", "Where the asymmetry is near 1, Vzz's sign and axis say little."]}, "run_times": {"this_property": ["Our DFT code, r²SCAN single point with electric field gradients (14 atoms, 196 k-points): 8 s on 4 vCPUs (AMD EPYC)."]}}